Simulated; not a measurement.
{"formula": "Mg3PtIn3Ge2", "space_group": "P-62m", "property": "plasma frequency and Fermi velocity", "method": {"name": "r²SCAN", "program": "The DFT code and BoltzTraP2 26.3.1", "known_error": "In our tests on 28 metals, its plasma frequencies missed the measured ones by 13% in the median and were mostly too high, most of all in the magnets Fe and FeSn, at 1.7 and 2.6 times the measured."}, "notes": ["BoltzTraP2 interpolated the bands from 252 irreducible k-points. The sums over the Fermi surface are at 300 K, without spin–orbit coupling. The plasma frequency is Drude's, unscreened. All electrons are taken to have one mean free path λ, which isn't calculated. Correlations that make electrons heavier are left out."], "values": {"plasma_frequency_eV": 4.0, "rms_fermi_velocity_1e5_m_per_s": 9.3, "resistivity_times_mean_free_path_1e-16_ohm_m2": 30.1, "lowest_plasma_frequency_eV": 3.23, "highest_plasma_frequency_eV": 5.21, "resistivity_times_mean_free_path_along_best_axis_1e-16_ohm_m2": 18.9, "resistivity_times_mean_free_path_along_worst_axis_1e-16_ohm_m2": 42.8}, "structure": {"cell": {"a": 7.209, "c": 4.11}, "sites": [["Mg", "3f", 0.387, 0, 0], ["Pt", "1a", 0, 0, 0], ["In", "3g", 0.7429, 0, 0.5], ["Ge", "2d", "1/3", "2/3", 0.5]], "relaxed_in": "r²SCAN", "starting_structure": "a calculated one from the Alexandria database"}, "ground_state": {"method": "r²SCAN", "program": "dft", "energy_above_hull_meV_per_atom": 70, "magnetic_order": "none"}, "notes_on_the_results": {"notes": ["The plasma frequency is 3.23 eV in the ab plane and 5.21 along c, with a root mean square of 4.00. On their own k-mesh, these sums have 0.15 states per eV and atom at the Fermi level.", "The resistivity times λ is 42.8 × 10⁻¹⁶ Ω m² in the ab plane and 18.9 along c, with a harmonic mean of 30.1."]}, "run_times": {"this_property": ["r²SCAN single point with band energies, 2 runs (9 atoms, 360 k-points): 26 s (bands at 48 k-points) and 35 s (bands at 108 k-points) on 4 vCPUs (AMD EPYC).", "r²SCAN single point with band energies, 3 runs (9 atoms, 360 k-points): from 17 s (bands at 252 k-points) to 20 s (bands at 320 k-points) on 16 vCPUs (AMD EPYC), summing to 57 s.", "BoltzTraP2, band interpolation and Boltzmann transport, 3 runs (9 atoms, 6 bands): from 12 s (48 irreducible k-points) to 15 s (252 irreducible k-points) on 4 vCPUs (AMD EPYC), summing to 41 s.", "Together these used 22 vCPU-minutes."]}}